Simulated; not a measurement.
{"property": "binding of a point defect to a dislocation", "host": "GaSb", "host_structure": "zinc-blende", "dislocation": "30° Shockley partial", "burgers_vector": "1/6⟨112⟩, 2.50 Å long", "line": "⟨110⟩", "glide_plane": "{111}", "core": "Ga core", "form": "glide set, with its core atoms paired along the line", "defect": "Si in place of Sb", "series": ["Substitutes for Sb, and its vacancy, at the 30° Shockley partial (Ga core) in GaSb, by defect", "Si in place of Sb at the dislocations of GaSb, by dislocation"], "definition": "The defect's energy in the perfect crystal less that at its best place found at the core, each over the same cell without it, so that a positive value means attraction. The defect is defined by the atoms added and removed, and may take any shape. The main value has the Fermi level at the middle of each method's own gap, and on each side the charge that HSE06 makes stable there, among those found. The cores' own bands keep their filling.", "cell": "A periodic cell of 576 atoms, 17.3 Å long along the line, has two straight dislocations of opposite sign, joined by a ribbon of intrinsic stacking fault. Each lies 21 Å from the nearest other, and the cell was strained to cancel its mean stress, except along the line. The two cores are chemically unlike, and can carry opposite charges, which shifts each one's electrostatic potential. One dislocation takes the defect.", "method": "Plane-wave PAW DFT in our DFT code, at 0 K, with no vibrations or spin–orbit coupling. Every run has a cutoff of 330 eV (the middle of its fade, and below the program's default for many elements), with our DFT code's larger frozen core for Sb, and Gaussian smearing of 0.01 eV. r²SCAN relaxed the structures, at its own lattice. The values in HSE06 and a dielectric-dependent r²SCAN hybrid (6.4% exact exchange, which is 1/ε∞ in r²SCAN) are single points on those. Each supercell's energy follows our DFT code's search for lower electronic states, magnetic ones included. The reference is a perfect supercell of 576 atoms with the same length along the line. Forces are under 0.02 eV/Å, at the k-point (¼, ¼, ¼). Charged cells have Kumagai and Oba's correction, with r²SCAN's static permittivity (a mean of 16.8), and the two cells are aligned by the potential at the atoms farthest from the cores. A charge counts only where our own test finds its carriers bound to the defect, and not spread through the cell or along a core. A carrier that only a hybrid's own relaxation would trap is missed.", "search": "At the core the learned potential PET-MAD made 68 relaxations, from unlike sites and from random leaps. At each charge of the main search another learned potential relaxed 48 starts. DFT relaxed 19 structures: the lowest of those and some sites picked for their strain or bonding, and at other charges its own lowest and some with a bond opened, and some for their likeness to the crystal's best. The perfect crystal was searched likewise, with 3 in DFT.", "known_errors": "This kind of calculation missed its small check against measurements. In Si, r²SCAN binds neutral O 44% and neutral B 90% more strongly than measured, and neutral Au 53% more weakly, though measurements average over sites. A weaker check of sites, mostly against images of nitride alloys, passed with 9 of 10: in eight cases in GaN, AlN and diamond (four from one experiment) r²SCAN puts the solute on the observed side of the core, as its size alone would, and in GaN it picks the dislocation that gathers more Al, but not the one that gathers more Mg. Binding energies in other hosts, and the charge levels, are unchecked. In 15 repeats, a cell with 1.8 times the atoms changed r²SCAN's binding by 0.025 eV (3%) on average, and by up to 0.08 eV (20%) for a charged dopant in GaAs. In 5, a longer line changed it by 0.016 eV (1%) on average. In 29 random cases, two searches from different seeds, one twice as wide and neither with exchanges of atoms, gave main values within 0.05 eV in 25. For a vacancy and an interstitial in SiC they differed by 0.6 and 0.7 eV (19 and 66%). In 6 cases the energy at some charge differed by over 0.1 eV, so the other charges and the levels are less sure. On 67 bindings in 14 semiconductors, r²SCAN in VASP differed by 0.024 eV (2%) on average, and at most by 0.18 eV (43%), for Cu in InP. That leaves out five in which VASP ended in another spin state, and those in which it gave no value. In 58 tests of r²SCAN, PBEsol and RPBE on small cells, these settings gave forces within 0.5% of those at 600 eV with the default cores.", "doubts": ["A charged defect's binding here includes the electrostatic potential of a charged line, which depends on the distance to the other core, and in a real crystal on its screening.", "Some of these results are doubtful; see the notes after them."], "charge": {"at_the_core": -1, "in_the_perfect_crystal": -1}, "binding_energy_eV": {"r²SCAN": -0.01, "HSE06": -0.02, "dielectric-dependent r²SCAN hybrid": -0.01}, "agreement": "At least one is within 0.03 eV of zero, so the sign is unsure. They span 0.01 eV, or 75% of their mean size.", "by_charge": {"+3": {"r²SCAN at the core": "leaves holes in a band", "r²SCAN in the perfect crystal": "not calculated"}, "+1": {"r²SCAN at the core": "4 Ga at 2.37–2.50 Å, 0.0 μB, and metastable, as freeing carriers to a band gains 0.11 eV", "r²SCAN in the perfect crystal": "leaves holes in a band"}, "0": {"r²SCAN at the core": "leaves holes in a band", "r²SCAN in the perfect crystal": "leaves holes in a band"}, "−1": {"r²SCAN at the core": "4 Ga at 2.38–2.42 Å, 0.0 μB", "r²SCAN in the perfect crystal": "4 Ga at 2.42–2.43 Å, 0.0 μB", "binding_eV": {"r²SCAN": -0.01, "HSE06": -0.02}}}, "charge_levels": {"about": "Transitions between the charges that count, in eV above the perfect crystal's valence edge, so with no shallow, hydrogen-like ones. HSE06 has only the charges that r²SCAN makes stable in or near its gap, at the core or in the crystal. The core's are given only within the window in which the clean core stays neutral, as judged by the clean array's bands and by opening a bond to trap two carriers.", "r²SCAN": {"crystal's_gap": 0.42, "in_the_perfect_crystal": "none found", "window": [0.09, 0.36], "at_the_core": "none found", "binding_eV_with_the_Fermi_level_at_the_window's_ends": [-0.01, -0.01]}, "HSE06": {"crystal's_gap": 0.78, "in_the_perfect_crystal": "none found", "window": [0.1, 0.69], "at_the_core": {"+1/−1": 0.17}, "binding_eV_with_the_Fermi_level_at_the_window's_ends": [0.13, -0.02]}}, "by_place": {"about": "r²SCAN's binding at each unlike place that it relaxed, with the charge −1 there and in the perfect crystal.", "columns": ["x from the core's middle (Å)", "y", "the clean site's volume (% over the crystal's)", "nearest atoms", "binding (eV)"], "rows": [[9.5, -11.2, 0.1, "4 Ga at 2.42–2.43 Å", 0.01, "between the dislocations"], [-1.2, 6.7, -2.5, "4 Ga at 2.38–2.42 Å", -0.01], [-6.0, -0.5, -0.8, "4 Ga at 2.39–2.44 Å", -0.06], [-4.4, -4.1, 1.4, "4 Ga at 2.42–2.47 Å", -0.1], [0.1, 3.1, 0.3, "4 Ga at 2.40–2.42 Å", -0.18], [-2.2, -0.5, 0.4, "4 Ga at 2.38–2.44 Å", -0.19], [-0.6, -4.0, 3.8, "4 Ga at 2.40–2.51 Å", -0.2], [2.4, -0.5, 1.1, "4 Ga at 2.38–2.45 Å", -0.22], [2.2, -0.5, 9.8, "4 Ga at 2.44–2.46 Å", -0.33]]}, "structures_in_r²SCAN": {"about": "Of the main states. Atoms are given in Å from the guest, with z along the line, and at the core y normal to {111}. The crystal's nearest neighbours are 2.66 Å apart. A Löwdin charge depends on its basis, and suits only a comparison of the two places.", "clean_core": {"period_ang": 8.67, "in_8.67_ang_of_line": {"rings_of_3_4_5_or_7_atoms": {"5": 3}, "atoms_without_their_four_usual_neighbours": {"Ga bonded to 1 Ga and 3 Sb": 2}}, "shortest_and_longest_bonds_ang": {"Ga–Sb": [2.61, 2.76], "Ga–Ga": [2.51, 2.51]}, "least_and_greatest_bond_angle_deg": [87, 130]}, "at_the_core": {"ang_from_the_core's_middle": 6.8, "side": "the extra half-plane's (compressed)", "clean_site's_Voronoi_volume_percent_over_the_crystal's": -2.5, "clean_site's_neighbours": {"Ga": 4}, "electron's_potential_energy_at_the_clean_site_over_the_far_atoms'_eV": 0.14, "nearest_atoms": "4 Ga at 2.38–2.42 Å", "ang_off_its_site": 0.02, "host_atoms_that_moved_over_0.3_bonds": 0, "Lowdin_charge_e": -0.01, "moment_added_to_the_cell_muB": 0.0, "charge_correction_eV": 0.03, "atoms": ["Si 0.00 0.00 0.00", "Ga 0.04 -2.38 0.02", "Ga -1.12 0.74 -1.99", "Ga 2.30 0.73 -0.11", "Ga -1.12 0.74 2.01", "Sb -3.65 -0.11 -2.02", "Sb -1.24 3.39 -2.13", "Sb 2.51 3.38 -0.09", "Sb 3.73 -0.05 1.98", "Sb -1.24 3.40 2.20", "Sb 1.22 -3.49 -2.11", "Sb 1.26 -3.52 2.07", "Sb 0.02 -0.08 4.28", "Sb 0.02 -0.08 -4.29", "Sb -3.64 -0.11 2.29", "Sb -2.33 -3.63 0.19", "Sb 3.72 -0.05 -2.27"]}, "in_the_perfect_crystal": {"nearest_atoms": "4 Ga at 2.42–2.43 Å", "ang_off_its_site": 0.01, "host_atoms_that_moved_over_0.3_bonds": 0, "Lowdin_charge_e": -0.01, "moment_added_to_the_cell_muB": 0.0, "charge_correction_eV": 0.03, "atoms": ["Si 0.00 0.00 0.00", "Ga 0.00 -2.42 0.00", "Ga 2.29 0.81 0.00", "Ga -1.14 0.81 1.98", "Ga -1.14 0.81 -1.98", "Sb 1.23 -3.50 -2.13", "Sb 1.23 -3.50 2.13", "Sb 3.71 0.01 2.13", "Sb 3.71 0.01 -2.13", "Sb 2.48 3.49 0.00", "Sb -2.46 -3.50 0.00", "Sb -1.24 3.49 2.15", "Sb -3.70 0.01 -2.15", "Sb -1.24 3.49 -2.15", "Sb -3.70 0.01 2.15", "Sb -0.02 0.01 4.29", "Sb -0.02 0.01 -4.29"]}}, "notes_on_the_results": {"doubts": ["The defect is hardly bound or is repelled, so the value is only that of the best place tried, 7 Å from the core's middle, and would tend to zero farther out.", "Our DFT code warned of gap_may_close in HSE06 and the dielectric-dependent r²SCAN hybrid."]}, "run_times": ["r²SCAN relaxation of the host alone in the dipole's cell, with a search for lower electronic states, in our DFT code (576 atoms): 65 s on one H100.", "a search of a defect's sites and shapes, with the learned potential PET-MAD, 2 runs (576 atoms): 201 to 220 s each on 16 vCPUs (AMD EPYC).", "r²SCAN relaxation of the defect in the dipole's cell, with a search for lower electronic states, in our DFT code, 19 runs (576 atoms): 61 to 201 s each on one H100.", "relaxations with a learned potential, and not DFT, 7 runs (576 atoms): 2 to 7 s each on one shared H100.", "r²SCAN relaxation of the host after the guest has left, in the dipole's cell, with a search for lower electronic states, in our DFT code (576 atoms): 87 s on one H100.", "HSE06 single point of the defect in the dipole's cell, with a search for lower electronic states, in our DFT code, 2 runs (576 atoms): 142 to 147 s each on one H100.", "HSE06 single point of the host alone in the dipole's cell, with a search for lower electronic states, in our DFT code (576 atoms): 136 s on one H100.", "r²SCAN relaxation of carriers that the clean core traps, in the dipole's cell, with a search for lower electronic states, in our DFT code, 2 runs (576 atoms): 66 to 72 s each on one H100.", "HSE06 single point of carriers that the clean core traps, in the dipole's cell, with a search for lower electronic states, in our DFT code (576 atoms): 133 s on one H100.", "dielectric-dependent r²SCAN hybrid single point of the defect in the dipole's cell, with a search for lower electronic states, in our DFT code (576 atoms): 179 s on one H100.", "dielectric-dependent r²SCAN hybrid single point of the host alone in the dipole's cell, with a search for lower electronic states, in our DFT code (576 atoms): 178 s on one H100.", "r²SCAN relaxation of the host alone in the perfect supercell, with a search for lower electronic states, in our DFT code (576 atoms): 57 s on one H100.", "r²SCAN relaxation of the defect in the perfect supercell, with a search for lower electronic states, in our DFT code, 3 runs (576 atoms): 60 to 76 s each on one H100.", "HSE06 single point of the defect in the perfect supercell, with a search for lower electronic states, in our DFT code (576 atoms): 143 s on one H100.", "HSE06 single point of the host alone in the perfect supercell, with a search for lower electronic states, in our DFT code (576 atoms): 136 s on one H100.", "dielectric-dependent r²SCAN hybrid single point of the defect in the perfect supercell, with a search for lower electronic states, in our DFT code (576 atoms): 175 s on one H100.", "dielectric-dependent r²SCAN hybrid single point of the host alone in the perfect supercell, with a search for lower electronic states, in our DFT code (576 atoms): 161 s on one H100."]}